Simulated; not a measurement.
{"fragment": "Mo(CH3NCH2)(N(CH3)2)", "formula": "MoC4H11N2", "covered_by": "Si*, 20 in the cell, or 14.8 a nm²", "face": "Mo₃Si(110)", "about": "Part of a network of reactions for the thermal atomic layer deposition of Mo3Si on itself. The slab was cut from the crystal at rev-vdW-DF2's lattice (a = 4.891 Å), and is 6.7 Å thick, with its lowest 44% of atoms held and Si outermost. In rev-vdW-DF2 it had the lowest surface energy of 15 endings of 5 low-index faces that aren't polar, each in its smallest cell, at chemical potentials midway between those of the film's equilibria with its two neighbouring solids. In rev-vdW-DF2's tests of this slab with Cl, CO and an adatom, a finer k-mesh than the energies' moved an energy of adsorption by up to 0.008 eV (0.5%), a wider cell (where the site was the same) by 0.005 eV (0.3%), and more held layers by 0.05 eV (3.1%), where the percentages are of those energies' mean size.", "method": "Plane-wave PAW DFT in our DFT code. rev-vdW-DF2 made the structures and vibrations, from starts that learned potentials proposed, and r²SCAN+rVV10, optB88-vdW and RPBE are single points on those structures. optB88-vdW is close kin to rev-vdW-DF2, so their agreement shows little. RPBE has no dispersion, so it binds large fragments too weakly, to the slab and to each other. A star marks what is adsorbed. Energies are electronic, with no zero-point energy unless they say so. PET-MAD ran with D3 dispersion. The slab is Mo48Si24, with its lowest 32 atoms held, in a cell of 1.35 nm² by 25 Å, with a dipole correction. Its k-mesh is 2×2 shifted for structures and 3×3 shifted for energies, which are extrapolated from a Gaussian smearing of 0.2 eV. Each energy had a search for lower electronic states. rev-vdW-DF2's also tested for a magnet, and the other methods have spin only where it found one. In a bond or a structure the slab's atoms are marked (s) and the layer's (l), and z is from the slab's highest atom under the layer alone. Atoms count as bonded within 1.22 times the sum of their covalent radii plus 0.1 Å, and hollows of different stacking aren't told apart. Wavenumbers are with the slab held still, so by the reduced mass the stretch of a bond to one of its atoms is too low, by up to about half where that atom is much the lighter. The layer is held still too, so the stretch of a heavy atom's bond to one of its light atoms can be several times too low. The layer serves as the surface. Its atoms stay near their places in the lowest arrangement found in which all touch the slab, and none of the slab's moves by over about 1.8 Å. Each energy is taken against that layer alone. Whatever the equation names is added to the whole layer. Whether such a layer would form, or last at a process's temperature, isn't tested here.", "the_layer_alone_in_rev-vdW-DF2": {"copies_by_their_bonds": {"Si to 3 Mo and 2 Si": 8, "Si to 2 Mo and 1 Si": 4, "Si to 1 Mo and 1 Si": 4, "Si to 2 Mo and 2 Si": 2, "Si to 1 Mo": 2}, "contacts_of_bonding_length_between_copies": {"Si–Si": 27}}, "known_errors": ["Against 9 binding energies of H, O and small molecules on Ru, Rh and Ir, derived from measurements, the mean absolute error was 0.33 eV (29% of the mean size) in rev-vdW-DF2, 0.49 (43%) in r²SCAN+rVV10, 0.33 (29%) in optB88-vdW and 0.29 (25%) in RPBE. In rev-vdW-DF2, all of them were too strong. RPBE's error is mostly that of NH₃ and two alkanes, which it binds too weakly or not at all. In rev-vdW-DF2, 7 differences between them of over 0.2 eV (0.61 on average) were 25% off, and 100% had the right sign. So rev-vdW-DF2 missed our pass mark (0.2 eV and 25%, with differences under 50% off and 85% right in sign). Trends between faces are barely tested. No measured case had a halogen, a precursor or a large ligand, or was on Mo or a compound.", "In all 26 whole reactions that were checked against tabulated enthalpies (of metal halides, carbonyls and RuO₄), all four methods put the way from the gaseous precursor to the film too far uphill, by a mean 1.6 to 1.9 eV a molecule (47% to 57% of the mean size). Their spread doesn't show this error, and how it's shared among the steps is unknown.", "That check is of clean faces. Among spectators only two values were checked, water's binding among O on Ru and CO's barrier to burning among O on Rh (with 0.44 of a layer, against the measured 0.5), and the mean absolute error was 0.18 eV (20% of the mean size) in rev-vdW-DF2, 0.33 (37%) in r²SCAN+rVV10, 0.18 (21%) in optB88-vdW and 0.27 (30%) in RPBE. These are too few for a pass.", "A lower arrangement may exist. A fragment that is no step's reactant has seldom had such a start.", "Of 161 random states and tops on covered faces, a search twice as long from another seed found one lower by over 0.1 eV for 29 (18%), by 1.12 eV at most, and only a higher one for 25. It found one for 1 of the 2 that had none.", "In 14 random cases with no spin in the narrower cells, VASP's r²SCAN+rVV10 gave the saddles' heights over their two ends within 0.008 eV of this program's on average (1.0% of their mean size), and 0.04 eV at worst."], "search": "The learned potential PET-MAD relaxed 112 starts, and then 96 changes to the lowest. Another learned potential relaxed the lowest again, with more starts. DFT relaxed 4 of the proposed structures.", "reaction": "Mo(solid) + 4 CH4(g) + 2 NH3(g) → Mo(CH3NCH2)(N(CH3)2)* + 5.5 H2(g)", "its_energy_eV": {"covered": {"rev-vdW-DF2": 3.05, "r²SCAN+rVV10": 3.32, "optB88-vdW": 2.87, "RPBE": 5.13, "range": "2.26 eV, 63% of their mean size (0.45 eV without RPBE)", "signs": "agree"}, "clean": {"rev-vdW-DF2": 2.59, "r²SCAN+rVV10": 3.08, "optB88-vdW": 2.46, "RPBE": 4.81}}, "rise_from_the_clean_face_eV": {"rev-vdW-DF2": 0.46, "r²SCAN+rVV10": 0.24, "optB88-vdW": 0.4, "RPBE": 0.33, "range": "0.22 eV, 62% of their mean size (0.22 eV without RPBE)", "signs": "agree"}, "in_rev-vdW-DF2": {"bonded": "Mo to 1 Mo and 6 Si; C to 1 Si; N to 1 Si", "bonded_on_the_clean_face": "Mo to 3 Mo and 3 Si; N to 1 Si (×2)", "bonds_to_the_slab_Å": {"Mo1–Si(l)": [2.4, 2.5, 2.55, 2.57, 2.75], "Mo1–Si(s)": [2.67], "Mo1–Mo(s)": [3.29], "C2–Si(l)": [1.93], "N5–Si(l)": [1.84]}, "own_bonds_Å": {"Mo1–N5": 2.54, "C2–N5": 1.49, "N5–C6": 1.48, "Mo1–N14": 2.01, "C10–N14": 1.46, "N14–C15": 1.46}, "bader_charge_e": -0.95, "bader_charges_e": {"Mo1": 0.68, "C2": -0.32, "N5": -1.33, "C6": 0.29, "C10": 0.33, "N14": -1.03, "C15": 0.33}, "work_function_eV": {"the_layer_alone": 4.7, "with_it": 3.95}, "structure_Å": "Mo1 0.00 0.00 2.28; C2 -3.14 1.01 3.75; H3 -3.80 1.89 3.89; H4 -3.09 0.48 4.71; N5 -1.77 1.46 3.39; C6 -1.12 2.07 4.57; H7 -1.70 2.95 4.92; H8 -1.07 1.33 5.38; H9 -0.10 2.39 4.33; C10 1.35 -1.50 4.68; H11 1.30 -1.35 5.77; H12 1.43 -2.59 4.50; H13 2.26 -1.01 4.31; N14 0.15 -0.95 4.05; C15 -1.02 -1.50 4.72; H16 -0.97 -2.61 4.73; H17 -1.95 -1.22 4.20; H18 -1.08 -1.17 5.78; Mo(s) 1.58 0.19 -0.60; Si(s) -0.75 1.00 -0.08; Si(l) 0.72 -1.86 0.94; Si(l) 1.34 2.01 1.60; Si(l) -1.99 -0.99 1.03; Si(l) 2.51 -0.23 1.78; Si(l) -1.36 2.35 1.83; Si(l) -3.79 -0.10 2.31"}, "doubts": ["Some of these results are doubtful; see the notes after them."], "notes_on_the_results": {"doubts": ["Mo(CH3NCH2)(N(CH3)2)* moves an atom of the slab or the layer by 1.28 Å, so it doesn't simply lie on the face as that was cut."]}, "run_times": ["a search for a fragment's layers with the learned potential PET-MAD (104 atoms): 2,033 s on 16 vCPUs (AMD EPYC).", "anneals by molecular dynamics, and relaxations with a learned potential, and not DFT (92 atoms): 119 s on one shared H100.", "relaxations with a learned potential, and not DFT, 2 runs (92 to 110 atoms): 2 to 15 s each on one shared H100.", "rev-vdW-DF2 relaxation of a slab in our DFT code, 9 runs (92 to 110 atoms): 88 to 562 s each on 16 vCPUs (AMD EPYC, Intel Xeon).", "rev-vdW-DF2 single point on a slab in our DFT code, with a search for lower electronic states, 4 runs (92 to 110 atoms): 17 to 721 s each on 16 vCPUs (AMD EPYC, Intel Xeon).", "a search for a fragment's poses with the learned potential PET-MAD (110 atoms): 1,440 s on 16 vCPUs (Intel Xeon).", "r²SCAN+rVV10 single point on a slab in our DFT code, with a search for lower electronic states, 2 runs (92 to 110 atoms): 201 to 210 s each on 16 vCPUs (AMD EPYC, Intel Xeon).", "optB88-vdW single point on a slab in our DFT code, with a search for lower electronic states, 2 runs (92 to 110 atoms): 67 to 143 s each on 16 vCPUs (AMD EPYC, Intel Xeon).", "RPBE single point on a slab in our DFT code, with a search for lower electronic states, 2 runs (92 to 110 atoms): 83 to 129 s each on 16 vCPUs (Intel Xeon).", "rev-vdW-DF2 force constants of an adsorbate by finite differences in our DFT code, 3 runs (110 atoms): 858 to 1,005 s each on 16 vCPUs (AMD EPYC, Intel Xeon)."]}